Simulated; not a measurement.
{"formula": "KY3F10", "space_group": "Fm-3m", "property": "point defect", "of": {"defect": "interstitial F"}, "method": {"name": "HSE06 supercell at one k-point, with the atoms held where r²SCAN left them after a search in PBEsol, and corrected for its size", "program": "VASP 6.6.1, with our DFT code for the band gap and the permittivities, and pydefect 0.10.1 for the correction"}, "notes": ["Charges from +1 to −1 were calculated, in a supercell of 112 atoms whose images lie 11.5 Å apart. There, at one mean-value k-point, away from Γ, VASP relaxed eleven defect structures with PBEsol, and then, with r²SCAN, the best at each charge that the defect held. A relaxation stops, often at its first step in the second functional, once it is predicted to gain under 4 meV more in the first or 8 meV in the second, and that gain is counted. One that runs out of steps may have up to 50 meV left. The size correction (after Kumagai and Oba) uses a static permittivity of 9.4.", "Each charge's spin was chosen at a k-point that splits degenerate levels, and in PBEsol unless another came close there, so a higher one may be the true one. Only its likeliest places were calculated, so a lower one may have been missed. Only the nearest neighbours are listed, so longer bonds may be left out.", "The remaining notes are on the crystal's structure and ground state.", "The gap of a halide in r²SCAN is typically 25 to 35% too narrow, by our tests."], "caution": "Some of these results are doubtful; see the notes after them.", "values": {"host_band_gap_eV": 9.16, "stable_charges": [1, 0, -1], "transition_levels": [{"charges": "+1/0", "above_valence_band_eV": 0.6, "below_conduction_band_eV": 8.56}, {"charges": "0/-1", "above_valence_band_eV": 1.53, "below_conduction_band_eV": 7.63}]}, "structure": {"cell": {"a": 11.54}, "sites": [["K", "8c", 0.25, 0.25, 0.25], ["Y", "24e", 0.2599, 0, 0], ["F", "32f", 0.3879, 0.3879, 0.3879], ["F", "48h", 0, 0.1659, 0.1659]], "relaxed_in": "r²SCAN", "starting_structure": "a measured one from the Crystallography Open Database"}, "ground_state": {"method": "r²SCAN", "program": "our DFT code", "energy_above_hull_meV_per_atom": 0, "magnetic_order": "none"}, "notes_on_the_results": {"notes": ["VASP then ran HSE06 on three of the defect's structures and on the perfect cell, with the atoms held. Those are the states that were stable in r²SCAN or might become so, and the hybrid hasn't tested any other charge. The valence-band top is the perfect cell's highest level, moved by r²SCAN's step from its k-point to the true top, and the gap of 9.2 eV is HSE06's by our DFT code.", "As the Fermi level rises through the gap, the defect's charge goes from +1 to 0, then −1. (+1/0) lies 0.60 eV above the valence-band top and 8.56 eV below the conduction-band bottom. (0/−1) lies 1.53 eV above the valence-band top and 7.63 eV below the conduction-band bottom.", "Counting from the valence-band top, the study from r²SCAN's energies, in the same gap, has (+1/0) at 1.11 eV; (0/−1) at 1.73 eV.", "At a charge of −1, it has 12 F at 2.78 to 2.88 Å and 6 Y at 2.82 to 2.97 Å. At a charge of 0, with one unpaired electron and 89% of the atoms' spin on two F, it has 5 F at 2.14 to 2.58 Å and 2 Y at 2.55 Å. At a charge of +1, with two unpaired electrons and 86% of the atoms' spin on four F, it has 5 F at 2.23 to 2.60 Å and 2 Y at 2.38 to 2.60 Å.", "At a charge of +1, HSE06 leaves a force of 1.1 eV/Å, net of any in the perfect cell, on an atom, so that state might gain up to some tenths of an eV by relaxing.", "In the study in r²SCAN, the last hole at a charge of +1 is bound hardly more deeply, if at all, than one that traps itself in the perfect crystal, which gains 1.94 eV with its self-interaction avoided. So it may belong or pass to the host, and that charge may not be stable. HSE06 often makes so wide a gap too narrow, by a few tenths of an eV or, in the widest, by over 2 eV, so levels may lie further from one edge or both than is given, and one just inside the true gap may be missed."], "on_the_method": {"known_error": "This sort of defect wasn't checked systematically, but donors' levels deeper than 0.1 eV were 0.3 eV from measured ones on average, and anion vacancies' 0.5 eV."}}, "run_times": {"this_property": ["Our DFT code, r²SCAN single point (28 atoms, 3×3×3 k-mesh): 7 s on 4 vCPUs (AMD EPYC).", "Our DFT code, HSE06 single point (28 atoms, 16 k-points): 31 s on 16 vCPUs (AMD EPYC).", "Our DFT code, r²SCAN single point with band energies (28 atoms, 4×4×4 k-mesh, bands at 4 k-points): 10 s on 4 vCPUs (AMD EPYC).", "Our DFT code, r²SCAN DFPT Γ-point phonons, permittivity and Born charges with their ground state (28 atoms, 3×3×3 k-mesh, further k-points of its own for the field's response): 38 s on 16 vCPUs (AMD EPYC).", "pydefect, finite-size charge corrections, 13 runs: 2 to 4 s each on 4 vCPUs, summing to 35 s.", "Its runs, timed or not, include those on the perfect crystal, and the semilocal search for the defect's structures."]}}